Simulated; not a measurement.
{"formula": "GaN", "space_group": "P6_3mc", "property": "point defect", "of": {"defect": "Li on Ga's site"}, "method": {"name": "HSE06 supercell at one k-point, with the atoms relaxed from where r²SCAN left them after a search in PBEsol, and corrected for its size, with r²SCAN's changes of energy in a larger supercell of 140 atoms", "program": "VASP 6.6.1, with our DFT code for the band gap and the permittivities, and pydefect 0.10.1 for the correction", "known_error": "This sort of defect wasn't checked systematically, but donors' levels deeper than 0.1 eV were 0.3 eV from measured ones on average, and anion vacancies' 0.5 eV; it binds localised holes less deeply than our study in r²SCAN, by up to 2 eV in the widest gaps; those tests had no larger supercell and no relaxation in the hybrid. This method failed a later check on impurities of many sorts, though it would have passed without the cases in Ge. It missed 11 of 52 measured levels, and we allowed at most a fifth. With each missed one put at a band edge, it was off by 17% of the gap on average, and a guess of mid-gap by 24%. That leaves out 54 more, which it hadn't settled or hadn't been run for. Of the 33 in hosts other than Ge it missed 2, and was off by 9%, against that guess's 24%."}, "notes": ["Charges from 0 to −2 were calculated, in a supercell of 72 atoms whose images lie 9.5 Å apart. There, at one mean-value k-point, away from Γ, VASP relaxed eleven defect structures with PBEsol, and then, with r²SCAN, the best at each charge that the defect held. A relaxation stops, often at its first step in the second functional, once it is predicted to gain under 4 meV more in the first or 8 meV in the second, and that gain is counted. One that runs out of steps may have up to 50 meV left. The size correction (after Kumagai and Oba) uses a static permittivity of 9.6 to 10.6 by axis.", "Each charge's spin was chosen at a k-point that splits degenerate levels, and in PBEsol unless another came close there, so a higher one may be the true one. Only the nearest neighbours are listed, so longer bonds may be left out.", "The remaining notes are on the crystal's structure and ground state.", "The gap in r²SCAN is typically 20 to 30% too narrow, by our tests."], "caution": "Some of these results are doubtful; see the notes after them.", "structure": {"cell": {"a": 3.183, "c": 5.183}, "sites": [["Ga", "2b", "1/3", "2/3", 0], ["N", "2b", "1/3", "2/3", 0.3768]], "relaxed_in": "r²SCAN", "starting_structure": "a calculated one from the Materials Project"}, "values": {"host_band_gap_eV": 3.2, "stable_charges": null, "transition_levels": [{"charges": "0/-1", "above_valence_band_eV": null, "below_conduction_band_eV": null}, {"charges": "-1/-2", "above_valence_band_eV": 1.14, "below_conduction_band_eV": 2.06}], "capture_of_a_carrier": {"charge_before": -1, "captures": "electron", "zero_phonon_line_eV": 2.06, "relaxation_energy_eV": 0.65, "mean_phonon_energy_meV": 56, "huang_rhys_factor": 11.5, "classical_barrier_to_nonradiative_capture_eV": 0.77, "emission_peak_if_radiative_eV": 1.41, "emission_width_at_300_K_eV": 0.5}}, "ground_state": {"method": "r²SCAN", "program": "our DFT code", "energy_above_hull_meV_per_atom": 0, "magnetic_order": "none"}, "notes_on_the_results": {"notes": ["VASP then relaxed the perfect cell and four of the defect's structures in HSE06, on the same lattice. The perfect cell's atoms hardly moved. The valence-band top is the perfect cell's highest level, moved by r²SCAN's step from its k-point to the true top, and the gap of 3.2 eV is HSE06's by our DFT code.", "The study in r²SCAN has these doubts. At a charge of 0 the second hole comes out 1.12 eV less deep than the first, but from plain r²SCAN, which tends to spread such carriers. So that charge may well lie lower, and its energy and levels aren't settled. The hybrid started only from its structures, so a level beside a charge of 0 isn't settled here either.", "With r²SCAN, VASP also relaxed the states that are stable or nearly so in a larger supercell, of 140 atoms whose images lie 12.2 Å apart, and corrected them likewise. That changed their energies by +0.22 eV at 0, +0.19 eV at −1 and −0.09 eV at −2. HSE06 wasn't run in that cell, and its energies at those charges are given the same changes. A still larger cell might move a level by up to as much again, either way.", "As the Fermi level rises through the gap, the defect's charge seems to go from 0 to −1, then −2. (0/−1) isn't settled, and came out 0.66 eV above the valence-band top and 2.54 eV below the conduction-band bottom. (−1/−2) lies 1.14 eV above the valence-band top and 2.06 eV below the conduction-band bottom. No positive state was found to be stable in the gap.", "Counting from the valence-band top, the study from r²SCAN's energies, in the same gap, has (0/−1) unsettled at 0.19 eV; (−1/−2) at 1.32 eV. That study's energy at a charge of −1 isn't plain r²SCAN's, whose self-interaction tends to spread a carrier. The trapped hole's energy is taken from its orbital, as calculated in the same structure without that carrier. Not all of that study's levels are settled.", "At a charge of −2, it has 4 N at 2.00 to 2.03 Å, where Ga had 4 N at 1.95 Å. At a charge of −1, with one unpaired electron and 62% of the atoms' spin on one N, it has 4 N at 1.97 to 2.31 Å, where Ga had 4 N at 1.95 Å. At a charge of 0, with two unpaired electrons and 71% of the atoms' spin on three N, it has 4 N at 1.97 to 2.16 Å, where Ga had 4 N at 1.95 Å.", "The defect's own relaxation in HSE06 gained 0.14 eV at 0, 0.01 eV at −1 and 0.02 eV at −2. With self-interaction taken out, the study in r²SCAN traps a hole 1.32 eV from the valence-band top, at a charge of −1. Methods can differ by half an eV or more on such a carrier, even on one structure.", "At a charge of −1 the defect can capture an electron from the conduction-band bottom, which frees 2.06 eV. The atoms then move, by 1.6 amu^½ Å in mass-weighted distance, and give 0.65 eV to phonons, so the emission peaks at 1.41 eV. Of that relaxation, 0.15 eV is the correction for the cell's size, mostly for the ions' polarisation beyond it. The motion and its forces are only those within the cell. By the forces that set off that motion, the phonons' mean energy is 56 meV, and so the Huang–Rhys factor is 12. That makes the band 0.45 eV wide at half its height in the cold, and 0.50 eV at 300 K. The two states' parabolas cross 0.77 eV up, which is the classical barrier to capture without light. Any error in HSE06's gap passes into these energies. Stiff modes rule the phonons' mean energy, so the Huang–Rhys factor is a lower bound. In our one test, HSE06 put the emission of C in GaN 0.6 eV too low.", "No run was made at a positive charge, since the search stops where PBEsol shows no level of the defect's own for more holes, so such a state isn't ruled out.", "HSE06 often makes so wide a gap too narrow, by a few tenths of an eV or, in the widest, by over 2 eV, so levels may lie further from one edge or both than is given, and one just inside the true gap may be missed.", "This defect has no settled list of stable charges in HSE06 or DD-RSH-CAM, so the functionals aren't compared on those, or on whether it has donor or acceptor levels. The one level that can be compared is (−1/−2): r²SCAN, HSE06 and DD-RSH-CAM put it 41%, 36% and 47% of the way up their gaps, and differ by 11% of the gap. Levels that aren't settled in r²SCAN, HSE06 or DD-RSH-CAM are left out of this comparison, and the functionals may differ more on those. These results aren't independent: each hybrid starts from r²SCAN's structures and spins and tries no other charge, and r²SCAN takes HSE06's band edges.", "Across a series of dopants on Ga's site in this crystal, r²SCAN, HSE06 and DD-RSH-CAM mostly agree on the trend of the levels that all three give as values. Among 13 dopants, 24 pairs of those levels have the same charges and lie at least 5% of the gap apart in some functional, and all three put 23 of these pairs in the same order. That leaves out any level that one of them doesn't settle, on which they may agree less. On whether a dopant can turn positive, negative, both or neither anywhere in the gap, they agree for 11 of the 13 whose stable charges all three give."]}, "run_times": {"this_property": ["Our DFT code, r²SCAN single point (4 atoms, 245 k-points): 5 s on 4 vCPUs (AMD EPYC).", "Our DFT code, HSE06 single point (4 atoms, 245 k-points): 9 s on 16 vCPUs (AMD EPYC).", "Our DFT code, r²SCAN single point with band energies (4 atoms, 486 k-points, bands at 4 k-points): 3 s on 4 vCPUs (AMD EPYC).", "Our DFT code, r²SCAN DFPT Γ-point phonons, permittivity and Born charges with their ground state (4 atoms, 486 k-points, further k-points of its own for the field's response): 17 s on 4 vCPUs (AMD EPYC).", "pydefect, finite-size charge corrections, 18 runs: 2 to 4 s each on 4 vCPUs (AMD EPYC), summing to 46 s.", "Its runs, timed or not, include those on the perfect crystal, and the semilocal search for the defect's structures."]}}